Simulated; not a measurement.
{"formula": "V2O5", "space_group": "Pnma", "property": "point defect", "of": {"defect": "O vacancy", "site": ["O", "4c", 0.2882, 0.25, 0.8826]}, "method": {"name": "HSE06 supercell at one k-point, with the atoms held where r²SCAN+rVV10 left them after a search in PBEsol, and corrected for its size", "program": "VASP 6.6.1, with our DFT code for the band gap and the permittivities, and pydefect 0.10.1 for the correction", "known_error": "Seven anion vacancies' levels were 0.5 eV from measured ones on average."}, "notes": ["In such a compound of V, HSE06's gap may be too wide as well as too narrow, and the levels' depths err with it.", "The remaining notes are on the crystal's structure and ground state.", "In our tests on thirteen oxides of pentavalent V, the gap in r²SCAN was from 13% narrower than the measured one to 30% wider, and more often wider."], "caution": "Some of these results are doubtful; see the notes after them.", "structure": {"cell": {"a": 9.897, "b": 3.555, "c": 9.849}, "sites": [["V", "4c", 0.0703, 0.25, 0.1064], ["V", "4c", 0.374, 0.25, 0.0168], ["O", "4c", 0.0711, 0.25, 0.5372], ["O", "4c", 0.2441, 0.25, 0.1437], ["O", "4c", 0.2882, 0.25, 0.8826], ["O", "4c", 0.4359, 0.25, 0.544], ["O", "4c", 0.4955, 0.25, 0.2523]], "relaxed_in": "r²SCAN+rVV10", "starting_structure": "a calculated one from the Materials Project"}, "values": {"host_band_gap_eV": 3.56, "stable_charges": [2, 1, 0], "further_charges_may_be_stable": true, "transition_levels": [{"charges": "+2/+1", "above_valence_band_eV": 2.4, "below_conduction_band_eV": 1.16}, {"charges": "+1/0", "above_valence_band_eV": null, "below_conduction_band_eV": null}]}, "ground_state": {"method": "r²SCAN+rVV10", "program": "our DFT code", "energy_above_hull_meV_per_atom": 26, "magnetic_order": "none"}, "notes_on_the_results": {"notes": ["Charges from +2 to 0 were calculated, in a supercell of 84 atoms whose images lie 9.8 Å apart. There, at one mean-value k-point, away from Γ, VASP relaxed six defect structures with PBEsol, and then, with r²SCAN+rVV10, the best at each charge that the defect held. A relaxation stops, often at its first step in the second functional, once it is predicted to gain under 4 meV more in the first or 8 meV in the second, and that gain is counted. One that runs out of steps may have up to 50 meV left. The size correction (after Kumagai and Oba) uses a static permittivity of 7 to 21 by axis. Of three sites it is on the one that is lowest at a charge of +2, by 0.03 and 0.03 eV in PBEsol. Its other charges were started only there, and on another site its levels may differ. Of the five sites that O has, only three were calculated.", "VASP then ran HSE06 on two of the defect's structures and on the perfect cell, with the atoms held. Those are the states that were stable in r²SCAN or might become so, and the hybrid hasn't tested any other charge. The valence-band top is the perfect cell's highest level, moved by r²SCAN's step from its k-point to the true top, and the gap of 3.6 eV is HSE06's by our DFT code.", "As the Fermi level rises through the gap, the defect's charge goes from +2 to +1, then 0. (+2/+1) lies 2.40 eV above the valence-band top and 1.16 eV below the conduction-band bottom. (+1/0) isn't settled: at a charge of 0, a further electron may well be held like the one before it, but this method can't show by how much. It isn't known whether the defect can turn negative.", "Counting from the valence-band top, the study from r²SCAN+rVV10's energies, in the same gap, has (+2/+1) at 2.68 eV; (+1/0) not settled. That study's energy at a charge of +1 isn't plain r²SCAN's, whose self-interaction tends to spread a carrier. The trapped electron's energy is taken from its orbital, as calculated in the same structure without that carrier.", "At a charge of +2, its nearest V (at first 1.57 Å away) moves about 0.8 Å outwards. At a charge of +1, with one unpaired electron and 74% of the atoms' spin on two V, its nearest V (at first 1.57 Å away) moves about 0.8 Å outwards.", "At a charge of +2, HSE06 leaves a force of 1.4 eV/Å, net of any in the perfect cell, on an atom, so that state might gain up to some tenths of an eV by relaxing. With self-interaction taken out, the study in r²SCAN traps an electron 0.88 eV from the conduction-band bottom, at a charge of +1. Methods can differ by half an eV or more on such a carrier, even on one structure.", "The remaining notes are on the crystal's structure and ground state.", "The crystal lies 26 meV per atom above another structure of this formula, one from our own calculations in space group P4/n."]}, "run_times": {"this_property": ["Our DFT code, r²SCAN single point (28 atoms, 32 k-points): 16 s on 4 vCPUs (AMD EPYC).", "Our DFT code, r²SCAN single point (28 atoms, 108 k-points): 9 s on 16 vCPUs (AMD EPYC).", "Our DFT code, r²SCAN single point with band energies, 3 runs (28 atoms, 32 k-points): from 8 s (bands at 30 k-points) to 13 s (bands at 67 k-points) on 16 vCPUs (AMD EPYC), summing to 29 s.", "Our DFT code, r²SCAN single point with band energies (28 atoms, 72 k-points, bands at 4 k-points): 19 s on 4 vCPUs (AMD EPYC).", "Our DFT code, HSE06 single point with band energies (28 atoms, 32 k-points, bands at 2 k-points): 3.0 min on 16 vCPUs (AMD EPYC).", "Our DFT code, r²SCAN DFPT Γ-point phonons, permittivity and Born charges with their ground state (28 atoms, 40 k-points, further k-points of its own for the field's response): 83 s on 16 vCPUs (AMD EPYC).", "pydefect, finite-size charge corrections, 11 runs: 2 to 3 s each on 4 vCPUs, summing to 28 s.", "Its runs, timed or not, include those on the perfect crystal, and the semilocal search for the defect's structures."]}}